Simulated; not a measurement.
{"property": "core-level binding energies and their shifts (XPS)", "surface": "bare Co(0001)", "species": "O3 (ozone), after a reaction on the surface. It is split into 3 × O (bonded to the surface's Co). Within the adsorbate 2 O–O bonds opened.", "structure_from": "r²SCAN+rVV10 in our DFT code relaxed it, after a search with a learned potential. That search was for the whole adsorbate and met this product on the way, so other products may lie lower, and the barrier to it wasn't calculated. In that functional it lies at -10.23 eV from the clean slab and the free adsorbate.", "series": ["Core levels of the products of the adsorption of oxidants on bare Co(0001), changing the oxidant", "Core levels of the products of the adsorption of O3 on the close-packed faces of bare metals, changing the metal", "Core levels of the products of the adsorption of O3 on the metals, nitrides and oxides that meet in selective deposition, changing the surface"], "slab": "The slab was cut from the bulk crystal, with 4 atomic layers. The lowest 2 are held at the bulk's places. Here its cell has 64 Co and 3 O in all, on 0.84 nm², which makes 1.19 of the added species per nm².", "definition": "A binding energy is the energy that takes one electron out of that atom's core shell, with the other electrons relaxed and the nuclei held, as in the main line of an X-ray photoelectron spectrum (XPS). It counts from the Fermi level. For a shift from a gas, the clean face's work function is added. A shift is this line less the other, so that a positive one is a higher binding energy. Its initial-state part is the change in the depth of the shell's Kohn–Sham level without a hole, and its final-state part is the rest, which is negative where the hole is better screened. Satellites, multiplets and vibrations are left out.", "method": "Plane-wave PAW DFT in VASP 6.6.1, in r²SCAN, RPBE and PBEsol, all on that one structure, with a cutoff of 450 eV, real-space projectors, Gaussian smearing of 0.15 eV, a shifted 3×3 mesh, and the Coulomb kernel cut off across the vacuum. The PAW files are Co and O. Each energy is the difference of two self-consistent total energies, with and without the hole (ΔSCF). The hole is spherical and has no spin, and the rest of the core is frozen. The runs are spin-polarised, with a free moment. The electron goes to the Fermi level. Our own classical correction, for a charge and its mirror image with the calculated dipole, takes out the repulsion of the hole's periodic images. Charges are Bader's, from critic2, and count the hole's own. They're only a rough guide to a shift, since a hole makes its atom's basin swell, and the border between two atoms of one element moves easily. So a species' gain of Bader electrons overstates what the hole draws from the slab, most of all where its atom is bonded to the surface. A bond here is a distance within about 0.4 Å of the sum of two covalent radii.", "scale": "The calculation gives only differences, so each functional is made to match one measured line of each element, which no shift depends on: O 1s at 539.9 eV in H2O gas (as given by Ozaki et al., 2016); Co 2p3/2 at 778.06 eV from the Fermi level in CoTe₂ (as given by Shelke et al., 2025).", "known_errors": "Our lab check was on faces of metals, clean and with atoms or small molecules. r²SCAN missed 19 measured shifts of the substrate's own top atoms by 0.07 eV on average, or 20% of their mean size (RPBE by 0.06 eV and PBEsol by 0.06 eV), and by 0.1 at most, and had the right sign in 15 of the 15 of 0.2 eV or more. It missed 34 binding energies by 0.20 eV on average, or 0.05% (RPBE by 0.26 eV and PBEsol by 0.27 eV), and by 0.7 at most. In a change of those from one species or surface to another it missed by 0.29 eV, or 23% of the changes' mean size. That met our own marks. The scale of Co is set in a metallic crystal, and carries over to other materials less well. On such scales r²SCAN's binding energies of gases were off from measurements by -0.1 to +0.1 eV for Sn, -1.2 to -0.3 eV for Ti, -1.1 to -0.3 eV for Cr, +0.3 to +0.4 eV for Fe and +0.2 to +0.9 eV for Co (at most 0.3%), and no other element was tested. A distance between such a line and another element's has that error too, and shifts between like compounds should be surer. On the molecules by which we chose the PAW files, r²SCAN's shifts differed on average from those of all-electron PySCF, whose whole core relaxes, by 0.03 eV for O (2%; 8 molecules; 0.05 eV in the final-state part alone) and 0.04 eV for Co (5%; 2 molecules; 0.17 eV in the final-state part alone). In tests on Al, Cu or Ru, a line moved by 0.02 eV on average and 0.07 at most with the holes twice as far apart, at the same coverage (6 holes, in PBEsol); by 0.01 eV on average and 0.02 at most with a finer k-mesh (6 holes, in PBEsol); by 0.04 eV on average and 0.14 at most with a cutoff of 600 eV and exact projectors (6 holes, in r²SCAN). At the top of a tall species the holes' distance moved one by 0.11 eV. No thicker slab of a metal was tested. No shift of a surface species from a free molecule was checked against measurements, and such a one also has the error of the face's vacuum level. The lines are for this coverage, and include the field of the species in the other cells. In three PBEsol tests outside metals, a quarter of the coverage moved a line by 0.14 to 0.37 eV, or 14 to 27% of the species' change to the vacuum level. A line also depends on its structure: bonds 0.02 Å shorter moved one molecule's Hf 4f by 0.22 eV.", "substrate": {"about": "Its own lines are of a hole in a supercell of 36 atoms of the bulk crystal, at the slab's calculated lattice. The scales' crystals have lattices of their own, so even a pure metal's line can differ a little from the one that sets its scale.", "binding_energy_eV": {"Co 2p3/2": {"r²SCAN": 778.42, "RPBE": 778.29, "PBEsol": 778.35}}, "clean_face's_work_function_eV": {"r²SCAN": 5.01, "RPBE": 4.78, "PBEsol": 5.1}, "work_function_with_the_species_in_r²SCAN_eV": 5.45}, "lines": [{"line": "O 1s", "atom": "O1", "which_is": "O, bonded to 3 Co of the surface", "atoms_like_it_with_itself": 3, "bond_lengths_ang": {"surface Co": [1.85, 1.86, 1.86]}, "height_over_the_clean_face's_outermost_heavy_atom_ang": 1.2, "binding_energy_eV": {"r²SCAN": 529.22, "RPBE": 529.5, "PBEsol": 529.73}, "shifts": [{"from": "free O3's O bonded to O", "eV": {"r²SCAN": -7.52, "RPBE": -7.3, "PBEsol": -6.94}, "initial-state_part_in_r²SCAN_eV": -2.45, "final-state_part_in_r²SCAN_eV": -5.07}], "in_r²SCAN": {"bader_charge_without_and_with_the_hole_e": [-0.96, -0.7], "species'_gain_of_bader_electrons_with_the_hole": 0.75, "moment_without_and_with_the_hole_muB": [0.21, 0.1], "range_of_the_like_atoms'_initial-state_shifts_from_this_one_eV": [-0.01, 0.21], "correction_for_the_hole's_images_already_included_eV": 0.0}}, {"line": "Co 2p3/2", "atom": "Co2", "which_is": "surface Co bonded to 9 Co, and to O of the species", "atoms_like_it_with_itself": 9, "bond_lengths_ang": {"Co": "2.39 to 2.55", "species O": [1.85]}, "height_over_the_clean_face's_outermost_heavy_atom_ang": 0.1, "doubt": "The atom has a moment, so its measured line is split by the hole's spin, and this is only about the mean of those parts.", "binding_energy_eV": {"r²SCAN": 778.49, "RPBE": 778.33, "PBEsol": 778.37}, "shifts": [{"from": "the substrate's own line", "eV": {"r²SCAN": 0.07, "RPBE": 0.03, "PBEsol": 0.02}, "initial-state_part_in_r²SCAN_eV": 0.05, "final-state_part_in_r²SCAN_eV": 0.02}], "in_r²SCAN": {"bader_charge_without_and_with_the_hole_e": [0.25, 0.1], "moment_without_and_with_the_hole_muB": [1.89, 0.56], "range_of_the_like_atoms'_initial-state_shifts_from_this_one_eV": [-0.06, 0.09], "correction_for_the_hole's_images_already_included_eV": 0.0}}], "agreement_of_the_functionals": {"shifts_whose_sign_they_agree_on": 1, "shifts_whose_sign_they_disagree_on": 0, "other_shifts_within_0.1_eV_of_zero_in_one_or_more": 1, "their_mean_span": "0.31 eV, or 8% of the shifts' mean size"}, "clean_face's_top_atoms'_binding_energies_in_r²SCAN_eV": ["Co bonded to 9 Co, 0.0 Å deep: 778.28", "Co bonded to 12 Co, 1.9 Å deep: 778.47"], "structure": {"about": "In Å, with z along the outward normal. The atoms with lines are numbered, and the rest of the species and the slab's nearest atoms follow.", "cell_ang": [[9.853, 0.0, 0.0], [-4.927, 8.533, 0.0], [0.0, 0.0, 18.0]], "atoms": ["O1 0.00 0.00 0.00", "Co2 1.27 -0.73 -1.13", "O -3.71 2.14 -0.01", "O -1.24 4.99 0.05", "Co -2.50 5.72 -1.08", "Co -2.45 1.43 -1.17", "Co -3.76 3.61 -1.15", "Co -1.17 3.53 -1.09", "Co 0.05 5.73 -1.04", "Co -4.97 1.39 -1.14", "Co -1.28 -0.73 -1.13", "Co 0.01 1.46 -1.14", "Co 3.68 -0.68 -1.26", "Co 1.23 -2.12 -3.13", "Co 2.45 0.01 -3.15", "Co -0.01 0.01 -3.12", "Co -0.01 -2.86 -1.25", "Co 2.48 1.44 -1.25", "Co -3.71 2.15 -3.14", "Co 3.66 3.59 -1.24", "Co 1.22 7.80 -1.25", "Co 1.26 3.55 -1.25", "Co 3.69 -2.14 -3.10", "Co -2.47 4.27 -3.08", "Co -0.02 4.28 -3.10", "Co -1.24 -2.11 -3.14", "Co 1.22 2.14 -3.15"]}, "run_times": ["the ground state of a slab in VASP, in PBEsol and then RPBE and then r²SCAN (67 atoms): 2,533 s on 16 vCPUs (AMD EPYC).", "a core hole of a slab in VASP, in PBEsol and then RPBE and then r²SCAN, 2 runs (67 atoms): 4,542 to 4,842 s each on 16 vCPUs (AMD EPYC)."]}